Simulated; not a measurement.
{"formula": "TiAu4", "space_group": "I4/m", "property": "Raman spectrum", "method": {"name": "harmonic modes at Γ, from force constants by displacements in r²SCAN", "program": "The DFT code, with our own scripts for the modes and their symmetries", "known_error": "In our tests on 8 metals, half of 23 measured Raman lines were met within 2.1%, but three were 13 to 15% off."}, "notes": ["The lines' areas aren't calculated.", "Scattering by magnons is left out.", "The k-points can move a metal's low modes far: in our tests a denser mesh raised one by half in one metal, and made a large imaginary one real in another.", "The values leave out spin–orbit coupling."], "caution": "Some of these results are doubtful; see the notes after them.", "values": {"lines_allowed_by_symmetry": 5, "strongest_line_cm-1": null, "strongest_line_percent_of_area": null, "strongest_line_efficiency_1e-9_per_cm_per_sr": null, "total_efficiency_1e-9_per_cm_per_sr": null, "lines": [{"frequency_cm-1": 67, "symmetry": "Bg", "kinetic_energy_and_motion": "Au 100%"}, {"frequency_cm-1": 96, "symmetry": "Ag", "kinetic_energy_and_motion": "Au 100%"}, {"frequency_cm-1": 117, "symmetry": "Eg", "kinetic_energy_and_motion": "Au 100%"}, {"frequency_cm-1": 126, "symmetry": "Ag", "kinetic_energy_and_motion": "Au 100%"}, {"frequency_cm-1": 148, "symmetry": "Bg", "kinetic_energy_and_motion": "Au 100%"}], "optical_modes_by_where_symmetry_allows_them": {"Raman": "2Ag + 2Bg + Eg", "infrared": "Au + 2Eu", "neither Raman nor infrared": "Bu"}}, "structure": {"cell": {"a": 6.51, "c": 4.008}, "sites": [["Ti", "2a", 0, 0, 0], ["Au", "8h", 0.206, 0.3947, 0]], "relaxed_in": "r²SCAN", "starting_structure": "a calculated one from the Materials Project"}, "ground_state": {"method": "r²SCAN", "program": "dft", "energy_above_hull_meV_per_atom": 0, "magnetic_order": "antiferromagnetic"}, "notes_on_the_results": {"notes": ["In r²SCAN the crystal has no gap, so any laser would be in resonance.", "A separate calculation of its harmonic spectrum, by frozen waves, found no imaginary mode at its own wavevectors.", "The remaining notes are on the crystal's structure and ground state.", "Learned potentials relaxed some other structures of this formula and put them higher, and DFT didn't calculate them, so one may still be lower.", "Only some starts reach its moments, and DFT often gives such a metal moments that the real one lacks, so this one's may not be real."]}, "run_times": {"this_property": ["r²SCAN finite-difference Γ-point phonons with their ground state (10 atoms, 504 k-points, spin-polarised): 12 min on 16 vCPUs (AMD EPYC)."]}}